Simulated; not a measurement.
{"formula": "Ba3IrO6", "space_group": "P4/mnc", "property": "dielectric response", "method": {"name": "r²SCAN finite displacements for the vibrations and the Born charges, by forces and Berry phases, and HSE06 perturbation theory for the electronic permittivity, at 0 K, in its magnetic order and averaged over that order's domains", "program": "dft", "known_error": "In our tests of this method on magnetic insulators in which HSE06 gave a value, most of them with a U, the electronic permittivity was typically 5% from the measured one (12 crystals, whose mean errors reached 10%), and the static one typically 7% (15, many measured at room temperature, whose mean errors reached 21%), but no tested crystal had a moment on a 4d or 5d metal."}, "notes": ["Perturbation theory here doesn't take r²SCAN with spin, so the electronic permittivity is HSE06's, on the same structure.", "The indices and the reflectance, at normal incidence, hold well below the gap and above the vibrations, and the polarisability is by Clausius and Mossotti's relation. A single permittivity is a mean over directions, and the single index and the reflectance follow from the mean electronic permittivity. The principal indices are listed lowest first, and the birefringence is their spread.", "Tensors have x along a and y in the plane of a and b, and a Born tensor is that of the atom at its site's listed position, with a row for each direction of the field. An element's sites are numbered in the structure's order.", "The listed frequencies are harmonic, at Γ and transverse, with each degenerate set given once, and a negative one is imaginary. Stability away from Γ wasn't calculated.", "The values leave out spin–orbit coupling.", "The remaining notes are on the crystal's structure and ground state.", "The magnetic orders were compared without spin–orbit coupling, which is strong on Ir, and can change which is lowest.", "r²SCAN can choose the wrong magnetic order, or give one to a crystal that really has none."], "caution": "Some of these results are doubtful; see the notes after them.", "structure": {"cell": {"a": 6.134, "c": 8.931}, "sites": [["Ba", "2a", 0, 0, 0], ["Ba", "4d", 0, 0.5, 0.25], ["Ir", "2b", 0, 0, 0.5], ["O", "4e", 0, 0, 0.2821], ["O", "8h", 0.2229, 0.3521, 0]], "relaxed_in": "r²SCAN", "starting_structure": "a calculated one from the Alexandria database"}, "values": {"static_permittivity": null, "electronic_permittivity": 4.83, "ionic_permittivity": null, "refractive_index": 2.2, "principal_refractive_indices": [2.19, 2.201, 2.201], "birefringence": 0.01, "reflectance_below_the_gap": 0.14, "electronic_polarisability_Å3_per_formula_unit": 22.5, "static_permittivity_tensor": null, "electronic_permittivity_tensor": [[4.84, 0, 0], [0, 4.84, 0], [0, 0, 4.8]], "born_charges_e": [{"site": "Ba1", "mean": 3.64, "tensor": [[3.54, 0.5, 0], [-0.5, 3.54, 0], [0, 0, 3.84]]}, {"site": "Ba2", "mean": 2.78, "tensor": [[2.64, -0.32, 0], [-0.32, 2.64, 0], [0, 0, 3.04]]}, {"site": "Ir", "mean": 6.51, "tensor": [[6.6, -0.26, 0], [0.26, 6.6, 0], [0, 0, 6.34]]}, {"site": "O1", "mean": -2.6, "tensor": [[-1.65, 0.03, 0], [-0.03, -1.65, 0], [0, 0, -4.5]]}, {"site": "O2", "mean": -2.62, "tensor": [[-3.69, -1.38, 0], [-1.11, -2.37, 0], [0, 0, -1.81]]}], "infrared_active_frequencies_cm-1": [8, 58, 87, 106, 132, 134, 151, 231, 249, 318, 323, 339, 544, 552, 552], "permittivity_that_each_adds": null, "other_optical_frequencies_cm-1": [-78, 37, 66, 94, 95, 101, 110, 123, 160, 166, 180, 235, 284, 333, 348, 371, 390, 403, 539, 562, 565, 577, 628, 717, 733], "highest_polar_longitudinal_frequency_cm-1": 693}, "ground_state": {"method": "r²SCAN", "program": "dft", "energy_above_hull_meV_per_atom": 17, "magnetic_order": "antiferromagnetic"}, "notes_on_the_results": {"notes": ["The static permittivity is too unsure to count as a result. A vibration at Γ is imaginary, at 78i cm⁻¹, so in r²SCAN the crystal would distort, unless zero-point motion or heat holds it. The ions' response holds only at a minimum. Moving the atoms along the vibration at 78i cm⁻¹ would lower the space group to C2/c or P2_1/c, or further, depending on how its components are combined. As calculated, the static permittivity would be 142 in the plane of a and b and 20.6 along c, with a mean of 102.", "The lowest optical vibration's kinetic energy is 77% O and 23% Ba, and the highest one's 100% O.", "By site, the lowest vibration's kinetic energy is 42% O1, 35% O2 and 23% Ba2.", "Where the gap without exact exchange is narrow or closed, as it is here, HSE06's electronic permittivity can be far off.", "The structure's symmetry forbids piezoelectricity.", "For comparison, the crystal was relaxed again and calculated wholly in PBEsol, with a U of 2.5 eV on Ir. Its volume there is 2.5% smaller. Its gap on the k-mesh is then 0.53 eV. That gives a mean electronic permittivity of 6.82 and no firm static one, with the lowest vibration at 84i cm⁻¹. That relaxation, and any run in PBEsol with phonons or Berry phases, count in this record's times, but not in its values.", "The remaining notes are on the crystal's structure and ground state.", "The crystal lies 17 meV per atom above another structure of this formula, one from OQMD in space group C2/m.", "Without a U, the gap in r²SCAN of a compound with moments on an open d shell can be several times too narrow."]}, "run_times": {"this_property": ["r²SCAN finite-difference Γ-point phonons with their ground state (40 atoms, 54 k-points, spin-polarised): 64 min on 16 vCPUs (AMD EPYC).", "r²SCAN single point with Berry-phase polarisation, 20 runs (40 atoms, 5×5×5 k-mesh, spin-polarised): 5.7 to 16 min each on 16 vCPUs (AMD EPYC), summing to 4.1 h.", "HSE06 single point (40 atoms, 3×3×3 k-mesh, spin-polarised): 1.7 min on 16 vCPUs (AMD EPYC).", "HSE06 DFPT permittivity and Born charges with their ground state (40 atoms, 3×3×3 k-mesh, further k-points of its own for the field's response, spin-polarised): 20 min on 32 vCPUs (AMD EPYC).", "PBEsol+U single point, 3 runs (40 atoms, spin-polarised): from 14 s (3×3×3 k-mesh) to 37 s (128 k-points) on 16 vCPUs (AMD EPYC), summing to 79 s.", "PBEsol+U relaxation (40 atoms, 36 k-points, spin-polarised, 5 steps): 27 s on 16 vCPUs (AMD EPYC).", "PBEsol+U single point with band energies, 3 runs (40 atoms, 54 k-points, spin-polarised): from 23 s (bands at 7 k-points) to 83 s (bands at 73 k-points) on 16 vCPUs (AMD EPYC), summing to 2.5 min.", "PBEsol+U DFPT Γ-point phonons, permittivity and Born charges with their ground state (40 atoms, 54 k-points, 96-point k-mesh for the field's response in a reduced basis, spin-polarised): 2.0 h on 32 vCPUs (AMD EPYC).", "Together these used 158 vCPU-hours."]}}